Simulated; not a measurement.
{"material": "BaSi₆ on CdZnTe₂(001)", "family": "metallic compounds on III–V and II–VI semiconductors", "design": {"semiconductor": "CdZnTe2", "face": "(001)", "contact": "BaSi6"}, "name": "BaSi₆ on CdZnTe₂(001)", "semiconductor": "CdZnTe2", "semiconductor_face": "(001)", "contact": "BaSi6", "contact_structure": "relaxed from COD 8103027", "contact_space_group": "Cmcm", "spin": "none, so any magnetic order is left out", "terminating_element": null, "segregated_element": null, "method": "Periodic cells of alternating semiconductor and contact, each with two interfaces and its own orientation of the contact, which takes the strain. The learned potential PET-MAD chose each cell's endings and arrangement. Our DFT code then relaxed all but the semiconductor's middle in r²SCAN (PAW, 480 eV). A barrier joins r²SCAN's Fermi level to the bulk's HSE06 band edges through the electrostatic potential in that middle, with spin–orbit coupling in the valence edge. It and the interface energy are means of the cell's two interfaces. The interface energy is against the bulk semiconductor and the strained contact, whose strain energy is the learned potential's, at the chemical potentials given, which are in the middle of any range that is left free, and against the pure element for any added atoms. That with no reservoir has each cell at the potentials that favour it least, of those that the two crystals allow with the difference between the two mixed elements held as given. A relaxation has settled once its forces are under 0.12 eV/Å and the next step promises under 0.03 eV, or once they are under 0.35 eV/Å and two steps have gained under 0.03 eV.", "check_against_measurements": {"summary": "This method failed its comparison with measurements on such contacts. Against 47 published barriers of cleanly laid contacts on III–V crystals, nearly all pure metals and two on an antimony-covered face, it was 0.30 eV off (root mean square), and 0.19 eV too low on average. The difference between two contacts on one crystal was 0.22 eV off, which is worse than the 0.17 eV of predicting none, though the difference between two semiconductors under one metal did beat that. These compounds, the ordered alloys and interface energies are unchecked. So these values are this method's, and aren't known to be a real contact's.", "properties": {}}, "notes": ["every interface is clean and at 0 K; the search lets the outer 3 to 4 Å of each crystal mix, which for a reactive metal can take up most or all of the contact, as that may be only 11 Å thick", "the search is short and can miss the lowest arrangement, and the barriers have no image lowering or band bending", "the k-mesh is shifted to leave out the zone's centre, so states at a band's very edge aren't sampled; a negative barrier means that the Fermi level lies in the band, and its size is rough", "VASP supplied the band edges' small steps from the k-mesh to the true extrema, and the spin–orbit shift", "the two mixed elements' chemical potentials differ as the energies of formation of CdTe and ZnTe do, or as nearly as the contact allows", "CdZnTe₂ is an ordered crystal, which stands for the alloy with equal parts", "a parent compound's calculated gap is 0.2 to 0.4 eV too narrow, so this crystal's is probably narrower than the real alloy's", "the comparison with measurements above has no II–VI crystal; in a separate one, electron barriers on ZnS, ZnTe and CdTe were nearly 0.4 eV too low"], "caution": "Some of these results are doubtful; see the notes after them.", "electron_barrier_eV": -0.1, "hole_barrier_eV": 1.58, "hse06_band_gap_eV": 1.48, "interface_energy_J_per_m2": -0.93, "interface_energy_with_no_reservoir_J_per_m2": -0.53, "values_are": "means over the cells", "cells_without_a_result": 0, "barrier_standard_error_eV": 0.14, "barrier_standard_error_is": "from the 0.14 eV by which such a contact's cells usually scatter", "chemical_potentials_against_the_elements_eV": {"Cd": -0.56, "Zn": -0.56, "Te": -0.56, "Ba": -0.32, "Si": -0.05}, "cells": [{"contact_face": "(001)", "contact_strains_percent": [6.0, -3.0], "area_angstrom2": 119.8, "formula": "Ba18Cd24Si60Te54Zn24", "electron_barrier_eV": -0.1, "hole_barrier_eV": 1.58, "interface_energy_J_per_m2": -0.93, "k_mesh": [4, 2, 1], "largest_force_eV_per_angstrom": 0.11, "relaxation_settled": true, "thickest_mixed_layer_angstrom": 0.0, "contact_atoms": 78, "contact_atoms_over_3.6_angstrom_from_the_semiconductors": 67, "structure_from_the_learned_potential": {"lattice_angstrom": [[8.936, 0.0, 0.0], [0.0, 13.403, 0.0], [-0.91, 5.998, 43.659]], "species": ["Si", "Si", "Si", "Si", "Si", "Si", "Si", "Si", "Si", "Si", "Si", "Si", "Si", "Si", "Si", "Ba", "Ba", "Ba", "Ba", "Ba", "Ba", "Te", "Te", "Te", "Te", "Te", "Te", "Cd", "Cd", "Cd", "Cd", "Cd", "Cd", "Te", "Te", "Te", "Te", "Te", "Te", "Zn", "Zn", "Zn", "Zn", "Zn", "Zn", "Te", "Te", "Te", "Te", "Te", "Te", "Cd", "Cd", "Cd", "Cd", "Cd", "Cd", "Te", "Te", "Te", "Te", "Te", "Te", "Zn", "Zn", "Zn", "Zn", "Zn", "Zn", "Te", "Te", "Te", "Te", "Te", "Te", "Cd", "Cd", "Cd", "Cd", "Cd", "Cd", "Te", "Te", "Te", "Te", "Te", "Te", "Zn", "Zn", "Zn", "Zn", "Zn", "Zn", "Te", "Te", "Te", "Te", "Te", "Te", "Cd", "Cd", "Cd", "Cd", "Cd", "Cd", "Te", "Te", "Te", "Te", "Te", "Te", "Zn", "Zn", "Zn", "Zn", "Zn", "Zn", "Te", "Te", "Te", "Te", "Te", "Te", "Ba", "Ba", "Ba", "Ba", "Ba", "Ba", "Ba", "Si", "Si", "Si", "Si", "Si", "Si", "Si", "Si", "Si", "Si", "Si", "Si", "Si", "Si", "Si", "Si", "Si", "Si", "Si", "Si", "Si", "Si", "Si", "Si", "Si", "Si", "Si", "Si", "Si", "Si", "Ba", "Ba", "Ba", "Ba", "Ba", "Si", "Si", "Si", "Si", "Si", "Si", "Si", "Si", "Si", "Si", "Si", "Si", "Si", "Si", "Si"], "cartesian_positions_angstrom": [[3.247, 0.278, -18.183], [6.881, 11.011, -18.163], [8.61, 2.996, -18.176], [1.49, 8.322, -18.126], [5.064, 5.638, -18.119], [8.882, 6.506, -17.762], [6.997, 1.232, -17.679], [5.355, 9.184, -17.596], [1.69, 11.897, -17.595], [3.468, 3.875, -17.596], [4.595, 1.762, -16.89], [6.545, 7.112, -16.897], [8.122, 12.608, -16.871], [1.013, 4.488, -16.838], [2.733, 9.788, -16.715], [4.848, 11.971, -15.452], [0.066, 2.074, -14.714], [4.267, 7.007, -14.662], [8.875, 6.702, -14.393], [0.278, 11.014, -14.289], [4.506, 2.373, -13.719], [6.591, 9.05, -13.021], [2.326, 13.349, -12.896], [6.775, 4.583, -12.849], [6.866, 0.053, -12.828], [2.111, 4.481, -12.8], [2.214, 8.796, -12.628], [6.665, 6.896, -11.065], [6.663, 11.17, -11.069], [2.138, 2.209, -10.983], [6.848, 2.309, -10.982], [2.295, 11.129, -10.982], [2.196, 6.611, -10.852], [4.488, 2.235, -9.399], [8.923, 11.164, -9.357], [4.5, 11.175, -9.293], [4.497, 6.694, -9.29], [8.845, 6.714, -9.278], [0.022, 2.228, -9.213], [-0.002, -0.066, -7.803], [8.929, 4.508, -7.785], [8.936, 8.957, -7.822], [4.475, 13.423, -7.835], [4.478, 4.447, -7.835], [4.47, 8.93, -7.808], [6.702, 0.0, -6.376], [6.702, 4.468, -6.376], [6.702, 8.936, -6.376], [2.234, 13.403, -6.376], [2.234, 4.468, -6.376], [2.234, 8.936, -6.376], [6.702, 11.169, -4.653], [6.702, 2.234, -4.653], [6.702, 6.702, -4.653], [2.234, 11.169, -4.653], [2.234, 2.234, -4.653], [2.234, 6.702, -4.653], [0.0, 11.169, -2.929], [8.936, 2.234, -2.929], [0.0, 6.702, -2.929], [4.468, 11.169, -2.929], [4.468, 2.234, -2.929], [4.468, 6.702, -2.929], [0.0, 0.0, -1.464], [8.936, 4.468, -1.464], [8.936, 8.936, -1.464], [4.468, 13.403, -1.464], [4.468, 4.468, -1.464], [4.468, 8.936, -1.464], [6.702, 0.0, 0.0], [6.702, 4.468, 0.0], [6.702, 8.936, 0.0], [2.234, 13.403, 0.0], [2.234, 4.468, 0.0], [2.234, 8.936, 0.0], [6.702, 11.169, 1.724], [6.702, 2.234, 1.724], [6.702, 6.702, 1.724], [2.234, 11.169, 1.724], [2.234, 2.234, 1.724], [2.234, 6.702, 1.724], [0.0, 11.169, 3.447], [8.936, 2.234, 3.447], [0.0, 6.702, 3.447], [4.468, 11.169, 3.447], [4.468, 2.234, 3.447], [4.468, 6.702, 3.447], [0.0, 0.0, 4.912], [8.936, 4.468, 4.912], [8.936, 8.936, 4.912], [4.468, 13.403, 4.912], [4.468, 4.468, 4.912], [4.468, 8.936, 4.912], [6.702, 0.0, 6.376], [6.702, 4.468, 6.376], [6.702, 8.936, 6.376], [2.234, 13.403, 6.376], [2.234, 4.468, 6.376], [2.234, 8.936, 6.376], [6.732, 11.168, 8.102], [6.623, 2.242, 8.058], [6.672, 6.7, 8.074], [2.27, 11.171, 8.105], [2.211, 2.228, 8.032], [2.302, 6.703, 8.046], [8.903, 2.32, 9.724], [0.042, 6.644, 9.739], [4.394, 2.174, 9.798], [4.466, 6.705, 9.863], [4.507, 11.15, 9.889], [0.032, 11.155, 9.914], [4.359, 4.402, 11.192], [8.786, 0.19, 11.182], [0.275, 8.722, 11.258], [0.029, 4.493, 11.248], [4.453, 13.378, 11.319], [4.584, 8.942, 11.346], [6.64, 4.334, 12.608], [2.141, 0.266, 12.772], [6.878, 8.676, 12.86], [6.654, 0.07, 12.905], [2.152, 4.561, 12.958], [2.421, 8.908, 12.97], [0.016, 11.16, 13.478], [4.712, 6.492, 14.206], [4.426, 2.255, 14.411], [8.718, 2.573, 14.588], [0.473, 7.219, 15.502], [5.606, 10.196, 15.812], [2.221, 12.701, 16.075], [7.178, 5.046, 16.764], [0.032, 10.441, 16.885], [5.37, 13.211, 16.97], [1.991, 2.442, 16.987], [3.661, 7.798, 16.996], [7.868, 12.565, 17.644], [6.199, 7.139, 17.658], [0.829, 4.485, 17.691], [2.593, 9.856, 17.759], [4.309, 1.817, 17.849], [5.899, 3.61, 18.197], [0.502, 0.987, 18.288], [7.766, 8.932, 18.305], [2.418, 6.242, 18.309], [4.166, 11.706, 18.474], [5.985, 10.324, 19.31], [7.687, 2.338, 19.303], [0.659, 7.637, 19.305], [2.322, 13.071, 19.379], [4.221, 4.969, 19.354], [7.566, 12.108, 19.98], [0.385, 4.063, 19.992], [2.199, 9.426, 20.044], [3.955, 1.374, 20.138], [5.809, 6.741, 19.988], [4.672, 8.778, 20.635], [6.442, 0.746, 20.654], [8.243, 6.112, 20.643], [1.06, 11.472, 20.653], [2.875, 3.442, 20.693], [0.779, 1.207, 21.888], [2.581, 6.556, 21.895], [4.364, 11.91, 21.899], [6.16, 3.869, 21.904], [7.947, 9.217, 21.847], [4.654, 8.795, 23.069], [6.451, 0.764, 23.087], [8.235, 6.108, 23.088], [1.08, 11.483, 23.08], [2.862, 3.44, 23.124], [7.543, 12.089, 23.622], [0.411, 4.06, 23.752], [2.172, 9.428, 23.75], [3.978, 1.395, 23.76], [5.742, 6.742, 23.688], [5.956, 10.358, 24.412], [7.782, 2.294, 24.449], [0.576, 7.672, 24.442], [2.404, 13.036, 24.447], [4.172, 4.985, 24.456]]}, "structure_relaxed_in_r2scan": {"lattice_angstrom": [[8.936, 0.0, 0.0], [0.0, 13.403, 0.0], [-0.983, 5.954, 43.67]], "species": ["Si", "Si", "Si", "Si", "Si", "Si", "Si", "Si", "Si", "Si", "Si", "Si", "Si", "Si", "Si", "Ba", "Ba", "Ba", "Ba", "Ba", "Ba", "Te", "Te", "Te", "Te", "Te", "Te", "Cd", "Cd", "Cd", "Cd", "Cd", "Cd", "Te", "Te", "Te", "Te", "Te", "Te", "Zn", "Zn", "Zn", "Zn", "Zn", "Zn", "Te", "Te", "Te", "Te", "Te", "Te", "Cd", "Cd", "Cd", "Cd", "Cd", "Cd", "Te", "Te", "Te", "Te", "Te", "Te", "Zn", "Zn", "Zn", "Zn", "Zn", "Zn", "Te", "Te", "Te", "Te", "Te", "Te", "Cd", "Cd", "Cd", "Cd", "Cd", "Cd", "Te", "Te", "Te", "Te", "Te", "Te", "Zn", "Zn", "Zn", "Zn", "Zn", "Zn", "Te", "Te", "Te", "Te", "Te", "Te", "Cd", "Cd", "Cd", "Cd", "Cd", "Cd", "Te", "Te", "Te", "Te", "Te", "Te", "Zn", "Zn", "Zn", "Zn", "Zn", "Zn", "Te", "Te", "Te", "Te", "Te", "Te", "Ba", "Ba", "Ba", "Ba", "Ba", "Ba", "Ba", "Si", "Si", "Si", "Si", "Si", "Si", "Si", "Si", "Si", "Si", "Si", "Si", "Si", "Si", "Si", "Si", "Si", "Si", "Si", "Si", "Si", "Si", "Si", "Si", "Si", "Si", "Si", "Si", "Si", "Si", "Ba", "Ba", "Ba", "Ba", "Ba", "Si", "Si", "Si", "Si", "Si", "Si", "Si", "Si", "Si", "Si", "Si", "Si", "Si", "Si", "Si"], "cartesian_positions_angstrom": [[3.312, 0.348, -18.162], [6.976, 11.057, -18.17], [8.694, 3.055, -18.178], [1.567, 8.381, -18.068], [5.157, 5.687, -18.13], [8.982, 6.534, -17.708], [7.059, 1.276, -17.722], [5.47, 9.196, -17.642], [1.732, 11.966, -17.564], [3.561, 3.9, -17.618], [4.704, 1.838, -16.9], [6.64, 7.167, -16.91], [8.18, 12.692, -16.881], [1.129, 4.513, -16.814], [2.788, 9.911, -16.729], [4.935, 12.03, -15.554], [0.005, 2.012, -14.808], [4.121, 7.187, -15.007], [8.798, 6.621, -14.403], [0.312, 10.941, -14.418], [4.45, 2.377, -13.748], [6.554, 9.032, -13.021], [2.286, 13.325, -12.878], [6.75, 4.514, -12.778], [6.838, 0.035, -12.794], [2.058, 4.452, -12.746], [2.191, 8.751, -12.635], [6.624, 6.87, -11.127], [6.654, 11.131, -11.107], [2.111, 2.178, -11.004], [6.826, 2.259, -10.979], [2.28, 11.086, -11.034], [2.183, 6.584, -10.871], [4.463, 2.224, -9.376], [8.917, 11.154, -9.361], [4.483, 11.168, -9.306], [4.486, 6.69, -9.288], [8.818, 6.712, -9.29], [0.009, 2.216, -9.197], [-0.005, -0.078, -7.826], [8.926, 4.511, -7.815], [8.935, 8.949, -7.85], [4.47, 13.416, -7.86], [4.476, 4.44, -7.859], [4.467, 8.931, -7.837], [6.702, 0.0, -6.376], [6.702, 4.468, -6.376], [6.702, 8.936, -6.376], [2.234, 13.403, -6.376], [2.234, 4.468, -6.376], [2.234, 8.936, -6.376], [6.702, 11.169, -4.653], [6.702, 2.234, -4.653], [6.702, 6.702, -4.653], [2.234, 11.169, -4.653], [2.234, 2.234, -4.653], [2.234, 6.702, -4.653], [0.0, 11.169, -2.929], [8.936, 2.234, -2.929], [0.0, 6.702, -2.929], [4.468, 11.169, -2.929], [4.468, 2.234, -2.929], [4.468, 6.702, -2.929], [0.0, 0.0, -1.464], [8.936, 4.468, -1.464], [8.936, 8.936, -1.464], [4.468, 13.403, -1.464], [4.468, 4.468, -1.464], [4.468, 8.936, -1.464], [6.702, 0.0, 0.0], [6.702, 4.468, 0.0], [6.702, 8.936, 0.0], [2.234, 13.403, 0.0], [2.234, 4.468, 0.0], [2.234, 8.936, 0.0], [6.702, 11.169, 1.724], [6.702, 2.234, 1.724], [6.702, 6.702, 1.724], [2.234, 11.169, 1.724], [2.234, 2.234, 1.724], [2.234, 6.702, 1.724], [0.0, 11.169, 3.447], [8.936, 2.234, 3.447], [0.0, 6.702, 3.447], [4.468, 11.169, 3.447], [4.468, 2.234, 3.447], [4.468, 6.702, 3.447], [0.0, 0.0, 4.912], [8.936, 4.468, 4.912], [8.936, 8.936, 4.912], [4.468, 13.403, 4.912], [4.468, 4.468, 4.912], [4.468, 8.936, 4.912], [6.702, 0.0, 6.376], [6.702, 4.468, 6.376], [6.702, 8.936, 6.376], [2.234, 13.403, 6.376], [2.234, 4.468, 6.376], [2.234, 8.936, 6.376], [6.721, 11.167, 8.129], [6.624, 2.241, 8.079], [6.647, 6.7, 8.106], [2.232, 11.173, 8.14], [2.225, 2.224, 8.055], [2.273, 6.704, 8.078], [8.908, 2.309, 9.697], [0.012, 6.642, 9.738], [4.406, 2.165, 9.789], [4.439, 6.701, 9.858], [4.483, 11.175, 9.869], [0.002, 11.178, 9.906], [4.364, 4.377, 11.216], [8.814, 0.234, 11.242], [0.163, 8.741, 11.247], [-0.01, 4.461, 11.257], [4.455, 13.385, 11.367], [4.484, 8.971, 11.34], [6.653, 4.36, 12.6], [2.166, 0.246, 12.766], [6.782, 8.734, 12.807], [6.66, 0.139, 12.898], [2.119, 4.485, 12.885], [2.295, 8.897, 12.899], [-0.048, 11.182, 13.575], [4.569, 6.52, 14.134], [4.453, 2.355, 14.624], [8.637, 2.796, 15.0], [0.319, 7.126, 15.689], [5.613, 10.202, 15.878], [2.241, 12.66, 16.072], [6.474, 5.124, 16.51], [0.022, 10.445, 16.938], [5.396, 13.213, 17.026], [2.151, 2.364, 17.058], [3.67, 7.864, 16.998], [7.863, 12.54, 17.679], [6.013, 7.14, 17.692], [1.109, 4.439, 17.616], [2.582, 9.861, 17.834], [4.344, 1.745, 18.004], [5.844, 3.617, 18.19], [0.525, 0.968, 18.278], [7.726, 8.915, 18.319], [2.537, 6.227, 18.309], [4.139, 11.712, 18.504], [5.995, 10.322, 19.322], [7.779, 2.377, 19.287], [0.699, 7.597, 19.251], [2.325, 13.082, 19.398], [4.274, 4.977, 19.43], [7.618, 12.097, 20.006], [0.508, 4.083, 19.892], [2.172, 9.411, 20.101], [3.932, 1.365, 20.288], [5.859, 6.742, 20.048], [4.706, 8.778, 20.658], [6.628, 0.749, 20.696], [8.316, 6.072, 20.621], [1.043, 11.482, 20.672], [2.897, 3.479, 20.76], [0.879, 1.238, 21.918], [2.607, 6.591, 21.913], [4.411, 11.977, 21.932], [6.194, 3.853, 21.93], [7.994, 9.187, 21.856], [4.7, 8.799, 23.08], [6.606, 0.748, 23.096], [8.298, 6.073, 23.091], [1.092, 11.5, 23.117], [2.896, 3.458, 23.185], [7.62, 12.088, 23.69], [0.474, 4.07, 23.807], [2.188, 9.443, 23.737], [4.009, 1.394, 23.72], [5.78, 6.744, 23.667], [5.996, 10.364, 24.435], [7.846, 2.305, 24.491], [0.604, 7.686, 24.472], [2.452, 13.059, 24.515], [4.215, 5.003, 24.502]]}}], "notes_on_the_results": {"notes": ["in cell 1 the two interfaces together are rich in the semiconductor's anions, as the search could choose among a face's endings and add atoms; a real contact with fewer to draw on could have another barrier", "at electron barriers under 0.16 eV the Fermi level is inside r²SCAN's own conduction band, whose electrons may hold the barrier up", "a negative interface energy may mean that the two crystals gain by reacting, or may come from where a free chemical potential was put in its range. The barrier is that of the arrangements found, and another search could give a different one", "the search could add or remove atoms at the chemical potentials given, as if from a reservoir, and the interface energy includes what that gained; had the two crystals been their only source, with pure elements left over or the alloy's proportions shifted, the same cells would give −0.53 J/m², or less if those elements reacted in turn", "along (001) this ordered alloy is a stack of pure planes, and the search tried only three of each face's four endings, so which parent compound's layer meets the contact, and a surplus of up to a plane, may come from that limit or from only a slight preference"]}, "run_times": ["structure search with the learned potential PET-MAD (180 atoms): 984 s on 16 vCPUs (AMD EPYC).", "r²SCAN relaxation in our DFT code (180 atoms): 354 s on 60 vCPUs (Intel Xeon).", "r²SCAN single point in our DFT code (180 atoms): 513 s on 60 vCPUs (AMD EPYC)."]}